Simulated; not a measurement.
{"material": "an amorphous solid of 3.9% Ag, 33.6% Sb, 62.5% Te by atoms", "nominal_atomic_percent": {"Ag": 3.9, "Sb": 33.6, "Te": 62.5}, "how_its_cells_were_made": "The learned potential PET-MAD-S 1.6 cooled 6 melts of about 101 atoms (starting temperature 900 to 1100 K) at 7.4 to 8.5 K/ps, under 1 GPa and with its pressure corrected to DFT's, to 45% of their starting temperature, and then to 300 K in a few ps. VASP, in r²SCAN+rVV10 without spin, then relaxed each glass's atoms and volume at 0 K. The melts were cooled under a load, which was chosen to bring six trial glasses near their measured densities. So fast a quench leaves more disorder than a real glass has, and the composition may really crystallise or unmix.", "cell": "Number 3 of 6. One cell's values scatter about the glass's.", "atoms_in_the_cell": {"Ag": 4, "Sb": 34, "Te": 63}, "structure": {"method": "A learned potential's quench, last relaxed in r²SCAN+rVV10 by our DFT code.", "cubic_cell_side_angstrom": 15.229, "positions_angstrom": {"Ag": [[11.59, 0.05, 12.93], [11.91, 5.94, 8.16], [1.7, 0.09, 7.69], [7.25, 12.36, 14.61]], "Sb": [[13.65, 9.89, 9.2], [9.61, 4.2, 10.69], [8.26, 3.96, 7.24], [9.77, 10.77, 11.68], [11.94, 10.05, 13.41], [0.6, 10.17, 12.34], [9.41, 1.77, 3.55], [7.22, 8.0, 15.21], [10.45, 4.22, 14.43], [12.28, 7.43, 12.16], [2.84, 4.08, 3.42], [1.81, 7.05, 6.09], [5.16, 3.89, 0.3], [13.85, 4.8, 4.86], [7.32, 15.08, 6.7], [3.49, 12.3, 11.64], [5.38, 7.64, 7.26], [14.34, 0.85, 0.73], [6.58, 0.03, 12.29], [3.36, 4.6, 9.85], [1.56, 3.02, 7.21], [11.38, 7.74, 0.88], [14.27, 10.73, 5.1], [12.44, 2.38, 8.29], [2.57, 0.57, 13.28], [5.21, 8.52, 11.14], [10.31, 13.01, 0.73], [6.13, 4.6, 10.93], [10.57, 5.78, 2.88], [1.64, 13.97, 4.02], [7.84, 0.94, 1.25], [10.46, 10.02, 4.43], [8.08, 10.64, 7.92], [3.43, 8.15, 2.35]], "Te": [[1.9, 0.79, 0.89], [5.49, 14.21, 9.79], [1.54, 10.96, 9.75], [13.79, 13.84, 14.25], [5.15, 1.75, 2.17], [5.54, 9.8, 1.36], [14.53, 14.08, 8.36], [9.73, 7.99, 6.31], [11.94, 11.12, 6.71], [9.57, 2.17, 12.66], [5.26, 6.49, 13.33], [1.31, 12.19, 0.88], [13.16, 14.95, 4.06], [12.44, 4.33, 10.54], [0.72, 13.65, 12.38], [10.9, 0.51, 0.54], [9.32, 9.55, 1.47], [12.63, 8.08, 3.43], [7.23, 7.01, 9.56], [15.08, 8.07, 14.98], [12.79, 4.2, 2.18], [0.18, 2.39, 4.78], [0.28, 2.11, 11.82], [3.42, 0.29, 5.53], [4.79, 13.77, 13.97], [2.9, 0.05, 10.21], [5.29, 10.32, 8.45], [13.89, 2.82, 13.96], [12.31, 12.58, 2.88], [14.89, 7.85, 10.93], [9.29, 6.27, 12.88], [11.28, 8.24, 9.62], [5.02, 2.39, 12.77], [3.61, 9.14, 5.11], [9.65, 1.85, 8.65], [12.23, 14.81, 6.7], [8.49, 4.21, 1.2], [1.02, 6.29, 3.42], [8.45, 13.34, 8.74], [9.5, 14.56, 5.03], [2.96, 7.4, 9.52], [15.04, 5.11, 7.84], [12.7, 11.78, 11.25], [7.13, 2.8, 4.9], [5.08, 5.83, 2.73], [2.26, 4.11, 0.25], [3.82, 4.44, 6.12], [2.52, 6.89, 14.6], [9.36, 13.35, 12.76], [1.08, 12.3, 6.31], [7.41, 7.07, 5.17], [11.29, 4.27, 6.05], [7.5, 11.07, 5.2], [14.46, 8.29, 6.54], [3.23, 9.97, 13.35], [1.4, 4.71, 11.85], [5.55, 13.19, 5.53], [7.29, 9.99, 13.17], [3.51, 12.41, 2.58], [15.15, 9.95, 1.77], [12.62, 0.08, 10.17], [6.16, 2.71, 8.73], [7.72, 13.32, 1.91]]}}, "density": {"method": "The volume that VASP's r²SCAN+rVV10 gave after the learned potential's quench.", "known_error": "It was about 4% under the measured density in 32 chalcogenide glasses and films.", "g_per_cm3": 5.93}, "thermal_conductivity": {"method": "Calculated by the harmonic theory of Allen and Feldman, in r²SCAN+rVV10 without spin, by our plane-wave PAW DFT code. That relaxed the cell's atoms again at its volume, to 0.003 eV/Å, and found its force constants by perturbation theory, at 420 eV and Γ. They were interpolated to 4×4×4 wavevectors, with the long-ranged forces of the Born charges. A mode's diffusivity sums its couplings to the others by the heat flux, and we gave that sum's delta function a Gaussian's standard deviation of 0.25 meV, which is four spacings of the lower half of the modes. The modes have Bose–Einstein statistics, and the structure is frozen at every temperature. Anharmonicity, the long free paths of sound waves, any electrons' heat and a film's interfaces are left out.", "known_error": "It usually reads low, and it failed its check on changes. For about 35 chalcogenide glasses and films at room temperature, it gave a median of about 0.75 of the measured value, and 0.6 to 1.15 for eight in ten. Most bulk selenides read about 0.7, as did Ge₂Sb₂Te₅, the best-measured film, while one laboratory's films and two Te-rich glasses mostly read high. It followed the changes among bulk Ge–Ga–Se glasses, but among like tellurides it did worse than assuming none. Other temperatures are unchecked, and many such glasses soften or crystallise below 600 K.", "cautions": ["Some of these results are doubtful; see the notes after them."], "at_300_k_w_per_m_k": 0.161, "along_x_y_and_z_at_300_k_w_per_m_k": [0.166, 0.151, 0.166], "by_temperature_w_per_m_k": {"100 K": 0.15, "150 K": 0.156, "200 K": 0.159, "250 K": 0.16, "300 K": 0.161, "400 K": 0.162, "500 K": 0.162, "600 K": 0.162}, "notes_on_the_results": {"cautions": ["In this cell, some interpolated modes away from Γ are imaginary, and are left out."]}}, "dielectric_response": {"method": "Perturbation theory in r²SCAN+rVV10 by our DFT code, on one shifted k-point, with the ions' part from the harmonic modes at Γ. One soft mode can dominate that part in a cell.", "known_error": "These weren't checked against measurements, and defect levels in a quenched cell's gap can inflate them. In 99 chalcogenide cells the electronic constant was a median 6% above that of a method in VASP, and the static one 9%. In this cell, the program warned that the k-points may be too few for this response.", "electronic_dielectric_constant": 20.8, "static_dielectric_constant": 55.2, "mean_born_charges_e": {"Ag": 1.25, "Sb": 3.42, "Te": -1.93}}, "run_times": ["r²SCAN+rVV10 relaxation, perturbation theory with a field and Allen–Feldman sums in our DFT code (101 atoms): 5,001 s on 16 vCPUs (AMD EPYC)."]}